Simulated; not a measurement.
{"formula": "AgAl2O2(PO4)", "space_group": "C2/c", "property": "elastic stiffness", "method": {"name": "r²SCAN, from the stresses under small strains with the atoms relaxed, at 0 K", "program": "dft", "known_error": "In our tests of r²SCAN on semiconductors and insulators without moments, the bulk modulus was typically 6% from the measured one (167 crystals), and the shear modulus 4%, mostly too high (57)."}, "notes": ["The remaining notes are on the crystal's structure and ground state.", "r²SCAN puts Cu's and Ag's filled d levels too high, so such a compound's gap is typically 0.8 to 1.5 eV too narrow, and can close."], "caution": "Some of these results are doubtful; see the notes after them.", "values": {"bulk_modulus_GPa": null, "shear_modulus_GPa": null, "young_modulus_GPa": null, "poisson_ratio": null, "elastically_stable": null, "elastic_constants_GPa": null, "density_g_per_cm3": 4.02}, "structure": {"cell": {"a": 8.446, "b": 10.859, "c": 5.694, "beta": 113.92}, "sites": [["Ag", "4e", 0, 0.1016, 0.25], ["Al", "8f", 0.1278, 0.4224, 0.1531], ["P", "4e", 0, 0.8032, 0.25], ["O", "8f", 0.0831, 0.2733, 0.9942], ["O", "8f", 0.1242, 0.4486, 0.4607], ["O", "8f", 0.1344, 0.1106, 0.7147]], "relaxed_in": "r²SCAN", "starting_structure": "a calculated one from the Alexandria database"}, "ground_state": {"method": "r²SCAN", "program": "dft", "energy_above_hull_meV_per_atom": 78, "magnetic_order": "none"}, "notes_on_the_results": {"notes": ["A strain of about 1% moves atoms by up to 0.39 Å, too far for the stresses to be taken as linear in it, so there are no reliable elastic constants. The crystal is very soft along that motion, or unstable. Atoms of the site Ag move furthest, one of them roughly along a, under the strain ε₂ = −1%, ε₄ = +1.5% (x along a and y in the plane of a and b).", "A linear fit to the stresses all the same gives, in GPa, C₁₁ = 256, C₁₂ = 87.0, C₁₃ = 82.0, C₂₂ = 124, C₂₃ = 92.6, C₃₃ = 163, C₄₄ = 5.1, C₅₅ = 63.9, C₆₆ = 45.6, C₁₅ = −20.2, C₂₅ = −12.8, C₃₅ = −13.3, C₄₆ = 21.3 (atoms relaxed under strains of about 1%, x along a and y in the plane of a and b). By those the crystal would be mechanically unstable, but such a fit can't show that it is. These numbers may be far off, and don't count as results."]}, "run_times": {"this_property": ["r²SCAN relaxation in a fixed cell for the elastic constants, 8 runs (20 atoms, 80 k-points): from 8 s (6 steps) to 37 s (9 steps) on 16 vCPUs, summing to 2.2 min."]}}